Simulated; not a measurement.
{"formula": "Ba7Ru4O15Br2", "space_group": "R-3m", "property": "Bader charges", "method": {"name": "r²SCAN, with Bader's analysis of the density", "program": "our DFT code", "known_error": "In our tests on over 100 crystals, our DFT code's and VASP's mean charges of an element differed by 0.01 e in the median, and by about 0.3 e at most, in perchlorates, where our DFT code's match a calculation with all the electrons."}, "notes": ["Sites are numbered by element in the order of the structure's list, and are given only where an element's atoms differ by 0.05 e or more.", "A Bader charge is not an oxidation state: in a salt it's usually smaller, and in an alloy it also counts how the atoms share the space.", "Our own script averages the atoms' charges, and gives any maximum of the density on a bond between two like atoms of a non-metal or metalloid to those atoms.", "Electrons between the atoms, as in an electride, count as an atom's unless the density has a maximum there.", "The remaining notes are on the crystal's structure and ground state.", "Without a U, r²SCAN can turn an insulating oxide or halide with moments into a metal.", "r²SCAN can give a metal moments that are too large, or that the real one lacks, and can choose the wrong order."], "caution": "The crystal's structure or ground state is in some doubt; see the notes after the results.", "values": {"mean_charges_e": {"Ba": 1.6, "Ru": 1.9, "O": -1.15, "Br": -0.82}, "charges_of_unlike_sites_e": {"Ru1": 1.79, "Ru2": 2.0}, "mean_basin_volumes_Å3": {"Ba": 23.9, "Ru": 10.2, "O": 13.3, "Br": 43.6}}, "structure": {"cell": {"a": 5.816, "c": 52.951}, "sites": [["Ba", "3a", 0, 0, 0], ["Ba", "6c", 0, 0, 0.0814], ["Ba", "6c", 0, 0, 0.2089], ["Ba", "6c", 0, 0, 0.2876], ["Ru", "6c", 0, 0, 0.3535], ["Ru", "6c", 0, 0, 0.4047], ["O", "9e", 0.5, 0, 0], ["O", "18h", 0.1513, 0.8487, 0.6221], ["O", "18h", 0.1604, 0.8396, 0.4226], ["Br", "6c", 0, 0, 0.1439]], "relaxed_in": "r²SCAN", "starting_structure": "a measured one from the Crystallography Open Database"}, "ground_state": {"method": "r²SCAN", "program": "our DFT code", "energy_above_hull_meV_per_atom": 0, "magnetic_order": "ferrimagnetic", "kind_of_order_is_decided_in_this_method": false}, "notes_on_the_results": {"notes": ["The basins leave out 4% of the cell, where the density is under 0.001 electrons per bohr³.", "The remaining notes are on the crystal's structure and ground state.", "The magnetic order is undecided, since the lowest states are too close to rank with confidence.", "The Ru ions lie on a symmetry axis and, by a rough count from the net moment, may have their d level partly filled, and no run started from a Jahn–Teller distortion that alternates from ion to ion. So r²SCAN could have missed a gap that needs such a distortion, or an order of the orbitals or charges.", "The ground state leaves out spin–orbit coupling, which is strong on Ru, and can change or remove the moments, and with them the order and any gap."]}, "run_times": {"this_property": ["Our DFT code, r²SCAN single point with Bader charges (28 atoms, 200 k-points, spin-polarised): 67 s on 16 vCPUs (AMD EPYC)."]}}